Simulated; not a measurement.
{"series": "Guests making the same hops into vacancies of amorphous Ta₅₀N₃₂O₁₈, in which only the guest changes", "guest": "Mo", "host": "amorphous Ta₅₀N₃₂O₁₈", "what": "One Mo atom on a site of Ta, hopping into a vacancy of that site's element beside it. A real glass needn't diffuse by vacancies, which can close up, above all when it's warm.", "method": "Plane-wave PAW DFT in our DFT code, in neutral cells at the host's own lattice, with a Gaussian smearing of 0.1 eV and no vibrational terms. r²SCAN relaxed the atoms to about 0.025 eV/Å, and ran climbing-image elastic bands to 0.06, at the one k-point (¼, ¼, ¼) and without the program's default test that a top has only one unstable direction. Its energies are single points with a search for lower electronic states, on a shifted 2×2×2 mesh, with a smooth cutoff centred on 540 eV, and are extrapolated to no smearing. PBEsol and RPBE have the same structures, scaled to the host's volume in that functional, with no relaxation or search of their own, so a very low barrier can come out negative. They start from r²SCAN's state, or for a foreign guest from V to Ni afresh, with a moment on it.", "search": "The learned potential PET-MAD-S 1.6 tried 24 random vacancies, each with up to three of its nearest like atoms. 22 stayed open at both ends of a hop with a barrier, and each took its easiest such hop. r²SCAN ran 12 of them for the host's own atom, and these are among those that it confirmed. So they aren't a fair sample of all its sites, and probably favour that atom over a guest. A guest starts from that atom's band. The potential also relaxed three bowed paths for it, and r²SCAN ran the lowest that went another way, if that was about as low. Other neighbours' hops, and the vacancy's way back round the guest, weren't tried.", "definitions": "The substitution energy is that of exchanging a host atom for the guest, with both elements as reservoirs. It and the binding count from any lower state to which the host relaxed once its atom was put back (host_settled_by_eV). A vacancy's formation energy is against its own element too. The binding is positive where the guest makes the vacancy cheaper to form. The barrier is the path's top over its start. The activation over the host's own atom is the guest's barrier, less that atom's on the same hop and less the binding. An element's reference is its crystal, relaxed in each functional: body-centred cubic Mo; body-centred cubic Ta. A rate is (kT/h) exp(−barrier/kT), with that prefactor assumed, for a guest that is already at the start. It ignores the hop back, and so is no rate of diffusion. Neighbours lie within 0.45 Å of the sum of the two covalent radii. Charges and volumes are Bader's, and are null where the program warned of unstable basins at or beside the guest, and for Be, whose charges proved erratic. Moments are Hirshfeld's, and in a host that is otherwise no magnet a small one on the cell alone may be an artefact. atoms_near lists those within 3.6 Å of the guest, by their x, y and z from it in Å. band is at the one k-point, and gives each image's distance of the guest from its start in Å, and its energy in eV. Of the other bands, an unfinished one was usually stopped as too high, so its top is no saddle, and one to no well ends under 0.05 eV below its top. band's_warnings are the program's own codes. estimated_change_at_a_relaxed_volume_eV comes from the pressures and the bulk modulus, and isn't included in any value.", "lab_check": "This sort of host hasn't been checked. In metallic glasses, changes between guests in the main method's mean activation over the host's own atom missed those in measured activation energies of diffusion by 105% of their size.", "known_errors": "Sites differ, and one guest's barriers in one host scatter by a median 60% of their mean. A missed path leaves a barrier too high. Twice as many bowed paths from another seed moved 48 barriers by a mean of 0.000 eV (0.0% of their mean size). Going from the one k-point to the mesh moved 1309 barriers of voids and vacancies by a mean of 0.05 eV (5% of their mean size), and a 3×3×3 mesh then moved 16 voids' barriers by a mean of 0.02 eV (1% of their mean size). VASP's r²SCAN, on the same structures, differed from 23 barriers by a mean of 0.005 eV (0.5% of their mean size). The test of a top's order left 13 voids' barriers unchanged, 12 of them in metallic glasses. Three more, in trial cells of nitrides, gave no comparison, as the repeat found a lower start. No larger cell was tried.", "the_host": {"cells": "3 periodic cells with no surface, chosen from four or five for a low energy and no strong Bragg peak, though so small a cell can be partly ordered or demixed. Learned potentials quenched them from the melt (NEP89, under 1 GPa, at about 100 and 600 K/ps; PET-MAD-S 1.6 at about 300 K/ps), with springs to keep hot anions from pairing. The learned PET-MAD-S 1.6 annealed each briefly and kept whichever of 410 or more local disturbances, swaps of unlike atoms among them, lowered it, and r²SCAN relaxed it to about zero stress. Such a glass can still settle further, and a deposited film can be more porous, less pure or crystalline.", "atoms_in_a_cell": {"N": 36, "O": 20, "Ta": 56}, "in_r²SCAN_without_spin": {"density_g_cm3": 13.16, "one_cell's_rough_bulk_modulus_GPa": 230, "states_at_the_Fermi_level_per_eV_and_atom": 0.28, "mean_Bader_charges_e": {"N": -1.71, "O": -1.29, "Ta": 1.56}}}, "over_the_hops": {"on_Ta_sites": {"substitution_energy_eV": {"count": 4, "mean": {"r²SCAN": 0.75, "PBEsol": 0.7, "RPBE": 0.65}, "r²SCAN's_range": [0.43, 1.3], "r²SCAN's_standard_error": 0.19, "methods'_agreement_beyond_0.05_eV": {"on_each_member's_sign": {"agree": 4, "disagree": 0}, "on_each_pair's_order": {"agree": 5, "disagree": 0, "too_close_to_tell": 1}}}, "binding_to_the_vacancy_eV": {"count": 4, "mean": {"r²SCAN": -0.35, "PBEsol": -0.31, "RPBE": -0.34}, "r²SCAN's_range": [-0.95, 0.14], "r²SCAN's_standard_error": 0.23, "methods'_agreement_beyond_0.05_eV": {"on_each_member's_sign": {"agree": 3, "disagree": 0, "too_close_to_tell": 1}, "on_each_pair's_order": {"agree": 6, "disagree": 0}}}, "barrier_eV": {"count": 4, "mean": {"r²SCAN": 1.57, "PBEsol": 1.53, "RPBE": 1.52}, "r²SCAN's_range": [0.66], "r²SCAN's_standard_error": 0.35, "methods'_agreement_beyond_0.05_eV": {"on_each_member's_sign": {"agree": 4, "disagree": 0}, "on_each_pair's_order": {"agree": 5, "disagree": 0, "too_close_to_tell": 1}}}, "activation_over_the_host's_own_atom_eV": {"count": 4, "mean": {"r²SCAN": 0.42, "PBEsol": 0.36, "RPBE": 0.41}, "r²SCAN's_range": [0.01, 0.88], "r²SCAN's_standard_error": 0.18, "methods'_agreement_beyond_0.05_eV": {"on_each_member's_sign": {"agree": 2, "disagree": 0, "too_close_to_tell": 2}, "on_each_pair's_order": {"agree": 5, "disagree": 1}}}}}, "hops": [{"hop": 1, "cell": 1, "between_sites_of": "Ta", "doubts": ["Some of these results are doubtful; see the notes after them."], "barrier_eV": {"PBEsol": 2.37, "RPBE": 2.01}, "end_over_start_eV": {"r²SCAN": 0.96, "PBEsol": 1.06, "RPBE": 1.1}, "substitution_energy_eV": {"r²SCAN": 1.3, "PBEsol": 1.19, "RPBE": 1.17}, "binding_to_the_vacancy_eV": {"r²SCAN": 0.14, "PBEsol": 0.04, "RPBE": 0.1}, "activation_over_the_host's_own_atom_eV": {"r²SCAN": 0.01, "PBEsol": 0.19, "RPBE": 0.11}, "barrier_of_the_host's_own_atom_eV": {"r²SCAN": 2.1, "PBEsol": 2.14, "RPBE": 1.8}, "vacancy's_formation_energy_with_no_guest_eV": {"r²SCAN": 0.29, "PBEsol": 0.33, "RPBE": -0.15}, "log10_of_the_hop's_rate_per_s": {"100 °C": {"r²SCAN": -17.4, "PBEsol": -19.2, "RPBE": -14.2, "spread": 5.0}, "400 °C": {"r²SCAN": -3.7, "PBEsol": -4.6, "RPBE": -1.9, "spread": 2.7}}, "in_r²SCAN": {"with_no_vacancy": {"distance_from_the_site_Å": 0.0, "neighbours": {"N": {"count": 5, "shortest_Å": 2.06, "mean_Å": 2.18}, "Ta": {"count": 11, "shortest_Å": 2.73, "mean_Å": 3.18}}, "charge_e": 1.07, "volume_Å³": 13.6, "moment_μB": 0.0}, "at_the_start": {"neighbours": {"N": {"count": 4, "shortest_Å": 1.94, "mean_Å": 2.12}, "Ta": {"count": 11, "shortest_Å": 2.7, "mean_Å": 3.23}}, "charge_e": 1.04, "volume_Å³": 14.5, "moment_μB": 0.0}, "at_the_top": {"neighbours": {"N": {"count": 1, "shortest_Å": 2.06, "mean_Å": 2.06}, "O": {"count": 4, "shortest_Å": 2.03, "mean_Å": 2.19}, "Ta": {"count": 7, "shortest_Å": 2.63, "mean_Å": 3.15}}, "charge_e": 1.36, "volume_Å³": 14.1, "moment_μB": 1.4, "cell's_moment_μB": 1.4, "moment's_size_in_each_method_μB": {"r²SCAN": 1.4, "PBEsol": 0.8, "RPBE": 1.2}, "atoms_near": "O 1.48 0.21 1.37; O -0.11 1.98 0.55; N -0.40 -1.96 -0.51; O -0.97 0.92 -1.64; O 1.20 -0.71 -2.15; Ta -0.16 -0.22 2.62; Ta -1.10 -0.97 -2.40; Ta 0.53 -2.76 1.17; O 1.73 2.14 -1.32; N -3.08 0.41 -0.16; Ta -2.23 1.98 1.07; N 2.47 -2.25 -0.14; N -1.34 -1.98 2.37; Ta 0.09 3.26 -1.04; Ta 3.20 -0.71 1.20; Ta 1.09 -2.77 -1.84"}, "moving_most_across_the_top": "the guest", "at_the_end": {"neighbours": {"O": {"count": 6, "shortest_Å": 2.03, "mean_Å": 2.13}, "Ta": {"count": 6, "shortest_Å": 2.72, "mean_Å": 3.04}}, "charge_e": 1.5, "volume_Å³": 12.5, "moment_μB": 0.7, "cell's_moment_μB": 0.8, "moment's_size_in_each_method_μB": {"r²SCAN": 0.7, "PBEsol": 0.1, "RPBE": 0.5}}, "jump_Å": 3.74, "neighbours_left_behind": 13, "other_atoms_that_moved_over_1_Å": [], "band": [[0.0, 0.0], [0.1, 0.23], [1.2, 1.65], [1.2, 1.69], [1.7, 2.13], [2.3, 2.3], [2.9, 1.01], [2.8, 1.96], [2.9, 1.98], [3.0, 2.22], [3.7, 1.03]], "band's_warnings": ["neb_end_point"], "moved_with_spin": false, "rise_in_the_cell's_pressure_from_start_to_top_GPa": 1.63, "estimated_change_at_a_relaxed_volume_eV": {"barrier": 0.04}}, "notes_on_the_results": {"doubts": ["The single points' electronic states put r²SCAN's barrier about 0.3 eV lower than those in which the atoms were moved."]}}, {"hop": 2, "cell": 1, "between_sites_of": "Ta", "barrier_eV": {"r²SCAN": 1.98, "PBEsol": 2.19, "RPBE": 1.96}, "end_over_start_eV": {"r²SCAN": 0.51, "PBEsol": 0.63, "RPBE": 0.75}, "substitution_energy_eV": {"r²SCAN": 0.43, "PBEsol": 0.37, "RPBE": 0.33}, "binding_to_the_vacancy_eV": {"r²SCAN": -0.19, "PBEsol": -0.15, "RPBE": -0.23}, "activation_over_the_host's_own_atom_eV": {"r²SCAN": 0.44, "PBEsol": 0.53, "RPBE": 0.43}, "barrier_of_the_host's_own_atom_eV": {"r²SCAN": 1.73, "PBEsol": 1.81, "RPBE": 1.76}, "vacancy's_formation_energy_with_no_guest_eV": {"r²SCAN": 1.15, "PBEsol": 1.38, "RPBE": 0.66}, "log10_of_the_hop's_rate_per_s": {"100 °C": {"r²SCAN": -13.8, "PBEsol": -16.7, "RPBE": -13.6, "spread": 3.1}, "400 °C": {"r²SCAN": -1.7, "PBEsol": -3.2, "RPBE": -1.5, "spread": 1.7}}, "in_r²SCAN": {"with_no_vacancy": {"distance_from_the_site_Å": 0.0, "neighbours": {"N": {"count": 3, "shortest_Å": 2.12, "mean_Å": 2.21}, "Ta": {"count": 11, "shortest_Å": 2.82, "mean_Å": 3.03}}, "charge_e": 0.3, "volume_Å³": 16.3, "moment_μB": 0.0}, "at_the_start": {"neighbours": {"N": {"count": 3, "shortest_Å": 2.06, "mean_Å": 2.14}, "Ta": {"count": 10, "shortest_Å": 2.81, "mean_Å": 3.02}}, "charge_e": 0.51, "volume_Å³": 16.2, "moment_μB": 0.0, "atoms_near": "N 1.21 1.64 0.32; N -1.81 0.73 0.93; N -0.26 -1.61 -1.49; Ta -0.78 -0.06 -2.70; Ta 0.30 2.47 -1.43; Ta -0.66 -2.82 0.23; Ta 2.81 0.53 -0.72; Ta 1.93 0.82 2.08; Ta -2.74 -1.06 0.29; Ta 1.72 -1.77 -1.81; Ta 2.18 -1.81 1.35; Ta -2.55 1.62 -0.97; N -2.76 -0.40 -1.67; N -1.63 -2.09 1.96; O 1.48 -3.06 -0.15; Ta -1.77 -0.23 2.91"}, "at_the_top": {"neighbours": {"N": {"count": 2, "shortest_Å": 1.95, "mean_Å": 2.0}, "Ta": {"count": 9, "shortest_Å": 2.59, "mean_Å": 3.28}}, "charge_e": 0.6, "volume_Å³": 20.0, "moment_μB": 0.9, "cell's_moment_μB": 1.0, "moment's_size_in_each_method_μB": {"r²SCAN": 0.9, "PBEsol": 0.0, "RPBE": 0.5}, "atoms_near": "N 1.30 0.79 -1.23; N -2.02 -0.29 -0.10; Ta 2.03 -0.79 1.41; Ta 0.04 1.50 -2.63; Ta -2.01 -1.38 1.85; Ta 2.55 -0.75 -1.81; N 0.24 3.19 0.54; Ta 1.07 2.29 2.13; N -1.51 2.47 -1.65; Ta -2.78 0.59 -2.09; Ta 2.58 2.32 -0.80; Ta 0.45 -0.11 3.55; N 3.55 0.50 0.06"}, "moving_most_across_the_top": "the guest", "at_the_end": {"neighbours": {"N": {"count": 5, "shortest_Å": 2.09, "mean_Å": 2.23}, "Ta": {"count": 12, "shortest_Å": 2.78, "mean_Å": 3.23}}, "charge_e": 1.04, "volume_Å³": 14.4, "moment_μB": 0.0}, "jump_Å": 2.78, "neighbours_left_behind": 7, "other_atoms_that_moved_over_1_Å": [], "band": [[0.0, 0.0], [0.1, 0.11], [0.3, 0.17], [0.5, 0.36], [0.7, 0.75], [1.0, 1.37], [1.6, 2.1], [2.2, 1.94], [2.5, 1.6], [2.7, 0.8], [2.8, 0.62]], "moved_with_spin": false, "rise_in_the_cell's_pressure_from_start_to_top_GPa": 1.16, "estimated_change_at_a_relaxed_volume_eV": {"barrier": 0.0}}}, {"hop": 3, "cell": 2, "between_sites_of": "Ta", "barrier_eV": {"r²SCAN": 0.66, "PBEsol": 0.57, "RPBE": 0.71}, "end_over_start_eV": {"r²SCAN": 0.0, "PBEsol": 0.1, "RPBE": 0.1}, "substitution_energy_eV": {"r²SCAN": 0.68, "PBEsol": 0.65, "RPBE": 0.55}, "binding_to_the_vacancy_eV": {"r²SCAN": -0.95, "PBEsol": -0.81, "RPBE": -0.88}, "activation_over_the_host's_own_atom_eV": {"r²SCAN": 0.88, "PBEsol": 0.76, "RPBE": 0.84}, "barrier_of_the_host's_own_atom_eV": {"r²SCAN": 0.73, "PBEsol": 0.62, "RPBE": 0.75}, "vacancy's_formation_energy_with_no_guest_eV": {"r²SCAN": 0.76, "PBEsol": 0.92, "RPBE": 0.44}, "log10_of_the_hop's_rate_per_s": {"100 °C": {"r²SCAN": 3.9, "PBEsol": 5.2, "RPBE": 3.3, "spread": 1.9}, "400 °C": {"r²SCAN": 8.2, "PBEsol": 8.9, "RPBE": 7.9, "spread": 1.0}}, "in_r²SCAN": {"with_no_vacancy": {"distance_from_the_site_Å": 0.2, "neighbours": {"N": {"count": 3, "shortest_Å": 2.06, "mean_Å": 2.15}, "O": {"count": 1, "shortest_Å": 2.17, "mean_Å": 2.17}, "Ta": {"count": 8, "shortest_Å": 2.6, "mean_Å": 2.94}}, "charge_e": 0.69, "volume_Å³": 14.6, "moment_μB": 0.0}, "at_the_start": {"neighbours": {"N": {"count": 3, "shortest_Å": 1.91, "mean_Å": 1.97}, "Ta": {"count": 9, "shortest_Å": 2.72, "mean_Å": 3.24}}, "charge_e": 1.23, "volume_Å³": 15.2, "moment_μB": 0.5, "cell's_moment_μB": 0.5, "moment's_size_in_each_method_μB": {"r²SCAN": 0.5, "PBEsol": 0.0, "RPBE": 0.0}}, "at_the_top": {"neighbours": {"N": {"count": 4, "shortest_Å": 2.02, "mean_Å": 2.31}, "O": {"count": 1, "shortest_Å": 2.35, "mean_Å": 2.35}, "Ta": {"count": 8, "shortest_Å": 2.72, "mean_Å": 3.14}}, "charge_e": 1.06, "volume_Å³": 14.5, "moment_μB": 0.6, "cell's_moment_μB": 0.5, "moment's_size_in_each_method_μB": {"r²SCAN": 0.5, "PBEsol": 0.0, "RPBE": 0.0}, "atoms_near": "N 0.44 -0.42 1.92; N -1.03 -1.82 -0.45; O -2.05 1.02 0.52; N 2.13 -1.24 -0.02; N -0.66 2.39 -0.87; Ta -1.31 -0.90 -2.22; Ta 0.67 1.36 -2.41; Ta 2.75 0.69 -0.23; Ta 1.03 2.94 0.27; N -0.18 2.36 2.06; Ta 1.54 1.22 2.57; O 2.32 0.15 -2.25; Ta -2.52 1.62 -1.47; Ta 2.21 -1.61 1.95; N -1.33 1.03 -3.14"}, "moving_most_across_the_top": "the guest", "at_the_end": {"neighbours": {"N": {"count": 4, "shortest_Å": 2.06, "mean_Å": 2.16}, "O": {"count": 1, "shortest_Å": 2.07, "mean_Å": 2.07}, "Ta": {"count": 10, "shortest_Å": 2.85, "mean_Å": 3.22}}, "charge_e": 1.24, "volume_Å³": 13.9, "moment_μB": 0.0}, "jump_Å": 1.55, "neighbours_left_behind": 5, "other_atoms_that_moved_over_1_Å": [], "band": [[0.0, 0.0], [0.2, 0.09], [0.5, 0.31], [0.9, 0.69], [1.3, 0.47], [1.5, 0.2], [1.6, 0.05]], "moved_with_spin": false, "rise_in_the_cell's_pressure_from_start_to_top_GPa": -0.68, "estimated_change_at_a_relaxed_volume_eV": {"barrier": -0.05}}}, {"hop": 4, "cell": 3, "between_sites_of": "Ta", "doubts": ["At the start, the guest lies over 1 Å from its place in the hop of the host's own atom."], "barrier_eV": {"r²SCAN": 1.38, "PBEsol": 0.99, "RPBE": 1.4}, "end_over_start_eV": {"r²SCAN": 0.83, "PBEsol": 0.44, "RPBE": 0.88}, "substitution_energy_eV": {"r²SCAN": 0.59, "PBEsol": 0.6, "RPBE": 0.55}, "binding_to_the_vacancy_eV": {"r²SCAN": -0.39, "PBEsol": -0.31, "RPBE": -0.34}, "activation_over_the_host's_own_atom_eV": {"r²SCAN": 0.36, "PBEsol": -0.03, "RPBE": 0.25}, "barrier_of_the_host's_own_atom_eV": {"r²SCAN": 1.41, "PBEsol": 1.34, "RPBE": 1.49}, "vacancy's_formation_energy_with_no_guest_eV": {"r²SCAN": -0.07, "PBEsol": 0.82, "RPBE": -0.15}, "log10_of_the_hop's_rate_per_s": {"100 °C": {"r²SCAN": -5.8, "PBEsol": -0.5, "RPBE": -6.0, "spread": 5.5}, "400 °C": {"r²SCAN": 2.8, "PBEsol": 5.7, "RPBE": 2.7, "spread": 3.0}}, "in_r²SCAN": {"with_no_vacancy": {"distance_from_the_site_Å": 0.1, "neighbours": {"N": {"count": 4, "shortest_Å": 2.08, "mean_Å": 2.25}, "O": {"count": 1, "shortest_Å": 2.29, "mean_Å": 2.29}, "Ta": {"count": 9, "shortest_Å": 2.73, "mean_Å": 2.96}}, "charge_e": 0.67, "volume_Å³": 13.8, "moment_μB": 0.0}, "at_the_start": {"neighbours": {"N": {"count": 3, "shortest_Å": 2.07, "mean_Å": 2.08}, "Ta": {"count": 7, "shortest_Å": 2.73, "mean_Å": 2.84}}, "charge_e": 0.61, "volume_Å³": 15.4, "moment_μB": 0.0, "atoms_near": "N 0.30 2.02 -0.35; N 2.08 0.11 0.23; N -1.75 -1.05 0.45; Ta -0.63 2.15 1.56; Ta 1.93 1.17 -1.55; Ta -1.87 -1.35 -1.61; Ta 1.71 0.43 2.20; Ta -1.42 1.84 -1.60; Ta -1.30 -0.61 2.44; N 0.01 0.87 -2.78; N 0.19 -2.08 -2.22; Ta -3.02 0.60 0.40; O 1.36 -2.97 0.46; O -2.31 2.48 0.27; O 1.38 2.36 2.05; O -0.81 -2.62 2.12"}, "at_the_top": {"neighbours": {"N": {"count": 4, "shortest_Å": 2.14, "mean_Å": 2.27}, "O": {"count": 1, "shortest_Å": 2.21, "mean_Å": 2.21}, "Ta": {"count": 11, "shortest_Å": 2.7, "mean_Å": 3.18}}, "charge_e": 0.99, "volume_Å³": 15.3, "moment_μB": 0.0, "atoms_near": "N 0.12 1.88 1.03; N 2.15 0.22 -0.05; O -0.24 -1.75 1.33; N -1.80 -0.28 -1.33; N 0.79 -0.23 -2.39; Ta 1.85 -1.10 1.64; Ta -2.21 -1.96 -0.21; Ta 2.27 -1.41 -1.45; Ta -0.52 -1.85 -2.36; Ta -0.86 1.03 -2.76; Ta -0.28 3.02 -0.62; Ta 2.23 1.83 1.27; Ta 2.01 1.47 -2.03; O 1.76 2.90 -0.62; Ta 0.83 -3.37 0.13; Ta -0.78 -1.02 3.36"}, "moving_most_across_the_top": "the guest", "at_the_end": {"neighbours": {"N": {"count": 4, "shortest_Å": 2.14, "mean_Å": 2.23}, "O": {"count": 1, "shortest_Å": 2.1, "mean_Å": 2.1}, "Ta": {"count": 9, "shortest_Å": 2.8, "mean_Å": 3.02}}, "charge_e": 0.89, "volume_Å³": 14.0, "moment_μB": 0.0, "cell's_moment_μB": 0.2}, "jump_Å": 3.18, "neighbours_left_behind": 8, "other_atoms_that_moved_over_1_Å": [], "band": [[0.0, 0.0], [0.1, 0.36], [0.6, 0.63], [1.2, 0.35], [1.3, 0.6], [1.7, 1.16], [2.5, 1.13], [2.9, 1.35], [3.1, 0.93], [3.1, 0.92], [3.2, 0.8]], "band's_warnings": ["neb_end_point"], "moved_with_spin": false, "rise_in_the_cell's_pressure_from_start_to_top_GPa": -0.65, "estimated_change_at_a_relaxed_volume_eV": {"barrier": -0.03}}}], "run_times": ["r²SCAN relaxations and elastic bands in our DFT code, for a hop into a vacancy, 8 runs (111 atoms): 36 to 168 s each on one H200.", "searches for lower electronic states, and single points in r²SCAN, PBEsol and RPBE, in our DFT code, 14 runs (111 to 112 atoms): 46 to 183 s each on one H200.", "a search for paths on the learned potential PET-MAD-S 1.6, 4 runs (111 atoms): 488 to 951 s each on 4 vCPUs (AMD EPYC, Intel Xeon).", "r²SCAN relaxations in our DFT code, of a guest on the host's site, 4 runs (112 atoms): 287 to 356 s each on 8 vCPUs (AMD EPYC).", "r²SCAN relaxation of an element's crystal in our DFT code, 2 runs (1 atoms): 19 to 20 s each on 8 vCPUs (AMD EPYC).", "PBEsol relaxation of an element's crystal in our DFT code, 2 runs (1 atoms): 14 to 17 s each on 8 vCPUs (AMD EPYC).", "RPBE relaxation of an element's crystal in our DFT code, 2 runs (1 atoms): 14 to 15 s each on 8 vCPUs (AMD EPYC, Intel Xeon).", "searches for lower electronic states, and single points in r²SCAN, PBEsol and RPBE, in our DFT code (112 atoms): 52 s on one H100."]}